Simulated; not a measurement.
{"formula": "NbN", "space_group": "Fm-3m", "property": "the elastic constants, and the bulk, shear and Young's moduli", "method": {"name": "small strains, starting from the crystal as relaxed in r²SCAN", "program": "our DFT code", "run_in": "r²SCAN", "as_run": ["Our DFT code strained the relaxed crystal, in r²SCAN."], "in_general": "The cell is strained slightly along each independent direction, its atoms are relaxed, and the elastic constants are read from the stresses, in the ground state's own method and magnetic order. The moduli are Hill's means for a dense polycrystal at 0 K. They say how a perfect crystal gives at first, and nothing of when it yields or breaks. Our DFT code, VASP or ABINIT gives the forces and stresses, and our own scripts fit the constants to them. Outside our DFT code they also relax the atoms, and they correct VASP's stress for its cutoff."}, "notes": ["Our DFT code strained the relaxed crystal, in r²SCAN."], "caution": "Some of these results are doubtful; see the notes after them.", "values": {"bulk_modulus_in_GPa": 326, "shear_modulus_in_GPa": 131, "Young's_modulus_in_GPa": 347}, "structure": {"cell": {"a": 4.411}, "sites": [["Nb", "4a", 0, 0, 0], ["N", "4b", 0.5, 0.5, 0.5]], "relaxed_in": "r²SCAN", "starting_structure": "a measured one from the Crystallography Open Database"}, "notes_on_the_results": {"notes": ["Elastic constants in GPa (atoms relaxed under strains of about 2%): C₁₁ = 703, C₁₂ = 137, C₄₄ = 73.7.", "A polycrystal, by Hill's mean: bulk modulus 326 GPa, shear modulus 131 GPa, Young's modulus 347 GPa, Poisson's ratio 0.32. The crystal is so anisotropic that the mean is only a rough guide, since Reuss's and Voigt's bounds put the shear modulus between 105 and 157 GPa."]}, "run_times": {"this_calculation": ["Our DFT code, r²SCAN relaxation in a fixed cell for the elastic constants, 2 runs (2 atoms, 26×26×26 k-mesh, 1 step): 5 to 6 s each on 16 vCPUs (AMD EPYC)."]}}